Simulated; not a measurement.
{"guest": "F", "face": "Ti₅Si₃(0001)", "about": "F in place of Si, from the face inwards. That bears on whether it gathers at the face of a growing film of Ti5Si3, or is buried in it. The face was cut from the crystal with a = 7.44, c = 5.10 Å, with Si and Ti outermost. In r²SCAN+rVV10 a thinner clean slab has a lower magnetic state, which isn't used.", "method": "Plane-wave PAW DFT in VASP 6.6.1, with its usual datasets at 450 eV. rev-vdW-DF2 made the structures, from the proposals of the learned potential PET-MAD. RPBE, BEEF-vdW and r²SCAN+rVV10 are single points on those, with all lengths scaled to each one's own lattice. The face is an ideal one, in a small cell with no other defect, and energies are electronic unless they say otherwise. The slab is Ti28Si18, 12.8 Å thick with its lowest 16 atoms held, in a cell of 0.48 nm² by 26.3 Å. Its k-mesh is 3×3 for structures and 5×5 for energies, which are extrapolated from a Gaussian smearing of 0.2 eV, and have a dipole correction. The slab's runs have no spin, and each state was tested for a magnet from one start in rev-vdW-DF2. Against rev-vdW-DF2's, lengths are +1.1% in RPBE, +0.2% in BEEF-vdW, +0.0% in r²SCAN+rVV10. The guest is counted from HF less ½ H2, in the gas, and the atom that it replaces from solid Si, which needn't be in equilibrium with this compound.", "search": "One Si atom was replaced in each of 3 of its planes. At each site, PET-MAD relaxed 32 starts up to 1.5 Å off the site, and DFT the lowest one or two that stayed within 2.4 Å of it and left the other atoms on theirs. Any structure in which whole planes of the film had slid was set aside, even if lower, since these values are for the unfaulted film. The guest may be lower between the atoms, on top of the face, or where a neighbour has filled the site, none of which is sought here, and nor is any barrier.", "known_errors": ["Our check against measurements, mostly quoted ones, had only lone atoms in pure metals, with no halogen and only two on a lattice site. It added the interstitials' zero-point energies. For the deepest H's energy against the enthalpy of solution in the bulk, in 14 cases (H), rev-vdW-DF2 was off by a mean 0.11 eV (24% of their mean size), and by 21% in the changes between them, which met our mark. The first figure is 42% in RPBE, 52% in BEEF-vdW and 23% in r²SCAN+rVV10. For the face's state against the deepest, beside the enthalpy of segregation, in 15 cases (C, S, Si and H), rev-vdW-DF2 was off by a mean 0.29 eV (23% of their mean size), and by 56% in the changes between them, which missed our mark. The first figure is 25% in RPBE, 25% in BEEF-vdW and 30% in r²SCAN+rVV10. Those on a lattice site were off by 0.70 eV (50%) and 0.75 eV (79%), against measurements that we had marked beforehand as weak.", "In random samples, the differences between a case's states and tops moved by a mean 0.01 eV (1% of their mean size) and at most 0.10 eV, in 174 cases, with two more k-points each way in rev-vdW-DF2. Lone atoms' formation energies then moved by a mean 0.01 eV (1% of their mean size) and at most 0.14 eV, in 171 cases. The Bader charges' grid wasn't tested.", "Our DFT code, a second code with its own datasets, differed on the energies between states and tops by a mean 0.02 eV (1% of their mean size) and at most 0.14 eV, in 122 cases, and in r²SCAN+rVV10 by a mean 0.02 eV (1% of their mean size) and at most 0.15 eV, in 122 cases. It didn't repeat the formation energies.", "On lattice sites, a larger slab moved those differences in rev-vdW-DF2 by a mean 0.11 eV (13% of their mean size) and at most 0.53 eV, in 18 cases, and the formation energies by a mean 0.09 eV (5% of their mean size) and at most 0.59 eV, in 20 cases.", "Between the atoms, a larger slab moved those differences in rev-vdW-DF2 by a mean 0.08 eV (4% of their mean size) and at most 0.37 eV, in 9 cases, and the formation energies by a mean 0.05 eV (4% of their mean size) and at most 0.20 eV, in 9 cases.", "With three times the starts, on the same potential, 1 of 119 states and 1 of 15 tops were new or over 0.05 eV lower."], "sites": [{"site_under_the_outermost_atoms_Å": 0.0, "the_guest_lies": "beside or over the vacancy, rather than in it", "formation_energy_eV": {"rev-vdW-DF2": 0.1, "RPBE": 0.35, "BEEF-vdW": 0.05, "r²SCAN+rVV10": 0.12, "range": "0.30 eV, 194% of their mean size", "signs": "agree"}, "energy_over_that_at_5.1_Å_eV": {"rev-vdW-DF2": -2.16, "RPBE": -2.28, "BEEF-vdW": -2.32, "r²SCAN+rVV10": -2.18, "range": "0.16 eV, 7% of their mean size", "signs": "agree"}, "in_rev-vdW-DF2": {"move_off_the_site_Å": 1.25, "height_over_the_clean_face's_outermost_atoms_Å": 0.72, "nearest_neighbours_Å": {"Ti": [1.96, 2.16]}, "bader_charge_e": -0.78, "largest_move_of_a_film_atom_Å": 0.56, "it_and_its_neighbours_Å": "F 0.00 0.00 0.72; Ti -0.32 1.75 -0.10; Ti 1.26 -0.39 -0.99"}}, {"site_under_the_outermost_atoms_Å": 2.6, "the_guest_lies": "beside or over the vacancy, rather than in it", "formation_energy_eV": {"rev-vdW-DF2": 2.07, "RPBE": 2.49, "BEEF-vdW": 2.21, "r²SCAN+rVV10": 2.08, "range": "0.42 eV, 19% of their mean size", "signs": "agree"}, "energy_over_that_at_5.1_Å_eV": {"rev-vdW-DF2": -0.18, "RPBE": -0.14, "BEEF-vdW": -0.17, "r²SCAN+rVV10": -0.22, "range": "0.08 eV, 45% of their mean size", "signs": "agree"}, "in_rev-vdW-DF2": {"move_off_the_site_Å": 0.94, "height_over_the_clean_face's_outermost_atoms_Å": -2.91, "nearest_neighbours_Å": {"Ti": [2.05, 2.05, 2.26, 2.3]}, "bader_charge_e": -0.88, "largest_move_of_a_film_atom_Å": 0.52, "it_and_its_neighbours_Å": "F 0.00 0.00 -2.91; Ti -1.18 1.65 -2.66; Ti -1.18 -1.65 -2.66; Ti 0.07 0.00 -0.65; Ti -0.25 0.00 -5.20"}}, {"site_under_the_outermost_atoms_Å": 5.1, "the_guest_lies": "beside or over the vacancy, rather than in it", "formation_energy_eV": {"rev-vdW-DF2": 2.25, "RPBE": 2.63, "BEEF-vdW": 2.38, "r²SCAN+rVV10": 2.3, "range": "0.38 eV, 16% of their mean size", "signs": "agree"}, "in_rev-vdW-DF2": {"move_off_the_site_Å": 0.94, "height_over_the_clean_face's_outermost_atoms_Å": -5.66, "nearest_neighbours_Å": {"Ti": [2.08, 2.09, 2.13]}, "bader_charge_e": -0.87, "largest_move_of_a_film_atom_Å": 0.15, "it_and_its_neighbours_Å": "F 0.00 0.00 -5.66; Ti 0.78 1.86 -5.15; Ti -2.01 0.25 -5.15; Ti -0.17 0.30 -7.76"}}], "doubts": ["Some of these results are doubtful; see the notes after them."], "notes_on_the_results": {"doubts": ["The state at 0.0 Å isn't the lowest that was found. A structure with the guest over 2.4 Å from the site lies 1.03 eV lower, in rev-vdW-DF2 on the structures' mesh, and such structures weren't sought for themselves.", "The state at 5.1 Å may be a magnet, as its test with spin gave no usable energy."]}, "run_times": ["rev-vdW-DF2 single points on a crystal at several volumes in VASP, 2 runs (2 to 16 atoms): 395 to 1,258 s each on 16 vCPUs (AMD EPYC, Intel Xeon).", "RPBE single points on a crystal at several volumes in VASP, 2 runs (2 to 16 atoms): 23 to 595 s each on 16 vCPUs (AMD EPYC).", "BEEF-vdW single points on a crystal at several volumes in VASP, 2 runs (2 to 16 atoms): 395 to 1,285 s each on 16 vCPUs (AMD EPYC, Intel Xeon).", "r²SCAN+rVV10 single points on a crystal at several volumes in VASP, 2 runs (2 to 16 atoms): 367 to 1,272 s each on 16 vCPUs (AMD EPYC, Intel Xeon).", "a search with the learned potential PET-MAD, 4 runs (46 atoms): 36 to 69 s each on 16 vCPUs (AMD EPYC).", "rev-vdW-DF2 relaxation of a slab in VASP, with the learned potential PET-MAD choosing the steps, 9 runs (46 atoms): 785 to 1,982 s each on 16 vCPUs (AMD EPYC, Intel Xeon).", "rev-vdW-DF2 single point on a slab in VASP, with Bader's charges by critic2, 5 runs (46 atoms): 643 to 1,197 s each on 16 vCPUs (AMD EPYC, Intel Xeon).", "RPBE, BEEF-vdW and r²SCAN+rVV10 single points on a slab in VASP, 4 runs (46 atoms): 2,514 to 5,044 s each on 16 vCPUs (AMD EPYC, Intel Xeon).", "rev-vdW-DF2 test for spin in VASP, 4 runs (46 atoms): 1,462 to 6,282 s each on 16 vCPUs (AMD EPYC, Intel Xeon).", "rev-vdW-DF2 relaxation of a molecule, and its single points in four functionals, in VASP, 2 runs (2 atoms): 132 to 278 s each on 16 vCPUs (AMD EPYC, Intel Xeon)."]}